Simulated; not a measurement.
{"formula": "RbLiBaCl4", "space_group": "P2_1/m", "property": "electric field gradients and quadrupole couplings", "method": {"name": "r²SCAN+rVV10", "program": "dft", "known_error": "In our tests on 74 crystals, 83 quadrupole couplings of various elements lay typically 10% from the measured ones, and within 25% four times in five, though small ones can be far off."}, "notes": ["The gradients are for atoms at rest. Vzz is the tensor's principal value of largest size. A coupling is the size of eQVzz/h, for the isotope's tabulated quadrupole moment Q (Stone, IAEA, INDC(NDS)-0833, 2021). A site's number counts its element's sites in the structure's order.", "The remaining notes are on the crystal's structure and ground state.", "The gap of a halide in r²SCAN+rVV10 is typically 25 to 35% too narrow, by our tests."], "structure": {"cell": {"a": 6.585, "b": 6.846, "c": 9.112, "beta": 111.32}, "sites": [["Rb", "2e", 0.1763, 0.25, 0.0363], ["Li", "2e", 0.764, 0.25, 0.2029], ["Ba", "2e", 0.2878, 0.25, 0.5806], ["Cl", "2e", 0.5693, 0.25, 0.372], ["Cl", "2e", 0.6121, 0.25, 0.9285], ["Cl", "4f", -0.0091, 0.4979, 0.7096]], "relaxed_in": "r²SCAN+rVV10", "starting_structure": "a calculated one from the Alexandria database"}, "values": {"sites": {"Rb": {"Vzz_1e21_V_per_m2": -3.94, "asymmetry": 0.57, "isotope": "87Rb", "quadrupole_coupling_size_MHz": 12.7, "highest_NQR_line_MHz": 6.68}, "Li": {"Vzz_1e21_V_per_m2": -0.039, "asymmetry": 0.65, "isotope": "7Li", "quadrupole_coupling_size_MHz": 0.037, "highest_NQR_line_MHz": 0.02}, "Ba": {"Vzz_1e21_V_per_m2": -6.93, "asymmetry": 0.45, "isotope": "137Ba", "quadrupole_coupling_size_MHz": 39.5, "highest_NQR_line_MHz": 20.4}, "Cl1": {"Vzz_1e21_V_per_m2": -4.16, "asymmetry": 0.06, "Vzz_axis": "at 84° to its shortest bond (to Li)", "isotope": "35Cl", "quadrupole_coupling_size_MHz": 8.21, "highest_NQR_line_MHz": 4.11}, "Cl2": {"Vzz_1e21_V_per_m2": 2.59, "asymmetry": 0.11, "Vzz_axis": "towards a neighbouring Li", "isotope": "35Cl", "quadrupole_coupling_size_MHz": 5.11, "highest_NQR_line_MHz": 2.56}, "Cl3": {"Vzz_1e21_V_per_m2": -2.21, "asymmetry": 0.3, "Vzz_axis": "at 28° to its shortest bond (to Li)", "isotope": "35Cl", "quadrupole_coupling_size_MHz": 4.38, "highest_NQR_line_MHz": 2.22}}}, "ground_state": {"method": "r²SCAN+rVV10", "program": "dft", "energy_above_hull_meV_per_atom": 32, "magnetic_order": "none"}, "notes_on_the_results": {"notes": ["By Löwdin's projections, Cl1's p orbital along the axis of Vzz holds 1.92 electrons, and the two across it 1.86 each on average; Cl2's p orbital along the axis of Vzz holds 1.86 electrons, and the two across it 1.92 each on average; Cl3's p orbital along the axis of Vzz holds 1.90 electrons, and the two across it 1.87 each on average. These counts move charge from anions to cations, so they compare only between sites with like neighbours, and to about 0.03 electron. In our tests an imbalance of under 0.2 electron followed the gradient poorly."]}, "run_times": {"this_property": ["r²SCAN+rVV10 single point with electric field gradients (14 atoms, 96 k-points): 10 s on 16 vCPUs (Intel Xeon).", "r²SCAN+rVV10 single point (14 atoms, 96 k-points): 13 s on 16 vCPUs (Intel Xeon).", "Together these used 6.1 vCPU-minutes."]}}